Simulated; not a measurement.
{"formula": "Ba2CuMnAl2F14", "space_group": "C2/c", "property": "orbital make-up of the electronic states", "method": {"name": "r²SCAN+U (U = 1.7 eV on Mn), with Löwdin's projections of the states", "program": "our DFT code", "known_error": "In our tests on eleven compounds of Cr to Ni, VASP's U, which acts on other orbitals than our DFT code's, gave the d states 1 to 9 points more of the valence edge, in one made the lowest empty state another band's, and moved the d states' centre up by up to 0.4 eV and the anion's p down by up to 0.6 in the five where those were compared, while another choice of orbitals often changes a share by 10 to 60% of itself."}, "notes": ["Our DFT code projects the states on free atoms' orbitals, made orthogonal by Löwdin's method, and our own script averages over energy, so counts and shares are approximate.", "A shell's centre is the mean energy of the middle 80% of its filled states, over all its element's atoms, and its marks are the means around their 10% and 90% points. Its count includes its share of the bonds, so a formally empty shell has one too.", "What a shell has below the lowest energy that is counted, as in the 2s bands of N, O and F, is left out, so its count can be short.", "Energies are from the valence-band top, and states are counted down to −12 eV, or −17 for Ba 5p. A shell may have gaps between its marks, so its centre is a mean and needn't be a level. Weight in a distant band can pull a mark far out, and the centre too.", "The U lowers the filled states of the shell that it acts on and raises the empty ones, so these figures depend on its size.", "The shares of the highest filled and the lowest empty state are means over any states that are degenerate with them. Those within 0.3 eV can differ, since a flatter band nearby can outweigh that state.", "The rest of the states lies in shells that aren't named, such as most elements' outer s, or in no orbital, as between the atoms. Most metals' empty p shells aren't projected on, so their neighbours' counts and shares take in part of that weight.", "The empty d shell of Ba is projected on for the shares, and not for the counts.", "The d shell of Ba is wide enough to take in part of the neighbours' states, so its weight in the filled states can be too high.", "These states are calculated without spin–orbit coupling, which would split Ba 5p.", "The remaining notes are on the crystal's structure and ground state.", "r²SCAN+U can choose the wrong magnetic order, or give one to a crystal that really has none."], "caution": "The crystal's structure or ground state is in some doubt; see the notes after the results.", "values": {"filled_shells": {"Ba 5p": {"electrons_per_atom": 5.9, "centre_eV": -10.66, "lower_mark_eV": -10.8, "upper_mark_eV": -9.3}, "Cu 3d": {"electrons_per_atom": 9.1, "centre_eV": -1.8, "lower_mark_eV": -4.9, "upper_mark_eV": -0.5}, "Mn 3d": {"electrons_per_atom": 5.1, "centre_eV": -1.76, "lower_mark_eV": -4.7, "upper_mark_eV": -0.6}, "Al 3p": {"electrons_per_atom": 0.5, "centre_eV": -5.34, "lower_mark_eV": -7.0, "upper_mark_eV": -3.9}, "F 2p": {"electrons_per_atom": 5.7, "centre_eV": -4.0, "lower_mark_eV": -5.9, "upper_mark_eV": -2.6}}, "shares_within_0.3_eV_of_the_valence_band_top_percent": {"Cu 3d": 80, "F 2p": 17, "Mn 3d": 1, "the rest": 3}, "shares_within_0.3_eV_of_the_conduction_band_bottom_percent": {"Cu 3d": 75, "F 2p": 20, "Mn 3d": 1, "the rest": 3}, "shares_of_the_highest_filled_state_percent": {"Cu 3d": 79, "F 2p": 18, "Mn 3d": 1, "the rest": 3}, "shares_of_the_lowest_empty_state_percent": {"Cu 3d": 75, "F 2p": 20, "Mn 3d": 1, "the rest": 4}, "other_spins_edge_below_the_valence_band_top_eV": 0.79, "other_spins_edge_above_the_conduction_band_bottom_eV": 3.98, "top_and_bottom_have_opposite_spins": false}, "structure": {"cell": {"a": 13.67, "b": 5.186, "c": 14.303, "beta": 91.98}, "sites": [["Ba", "8f", 0.1895, 0.4424, 0.1204], ["Cu", "4a", 0, 0, 0], ["Mn", "4e", 0, 0.9279, 0.25], ["Al", "8f", 0.1185, 0.4865, 0.3743], ["F", "8f", 0.0036, 0.4226, 0.6567], ["F", "8f", 0.0567, 0.0475, 0.1211], ["F", "8f", 0.0821, 0.3027, 0.4757], ["F", "8f", 0.116, 0.2131, 0.2965], ["F", "8f", 0.131, 0.2329, 0.9518], ["F", "8f", 0.1581, 0.3029, 0.7797], ["F", "8f", 0.244, 0.4225, 0.4063]], "relaxed_in": "r²SCAN+U (U = 1.7 eV on Mn)", "starting_structure": "a calculated one from the Materials Project"}, "ground_state": {"method": "r²SCAN+U", "program": "our DFT code", "energy_above_hull_meV_per_atom": 0, "magnetic_order": "ferrimagnetic", "kind_of_order_is_decided_in_this_method": false}, "notes_on_the_results": {"notes": ["The highest energy at which Ba 5p holds most of the states is −10.51 eV, and the next band begins 3.40 eV above that.", "The remaining notes are on the crystal's structure and ground state.", "The magnetic order is undecided, since the lowest states are too close to rank with confidence.", "The crystal has moments on Cu, which has no U, and in our tests on such compounds the gap in r²SCAN+U was typically a third of HSE06's."]}, "run_times": {"this_property": ["Our DFT code, r²SCAN+U single point with density of states, 2 runs (40 atoms, 75 k-points, 576-point k-mesh for the density of states, spin-polarised): 4.0 to 5.5 min each on 16 vCPUs (AMD EPYC).", "Of these, the runs added for the analysis of the shells (methods run: r²SCAN+U) used 87 vCPU-minutes.", "Of these, the runs added for the analysis of the band edges (methods run: r²SCAN+U) used 64 vCPU-minutes.", "A calculation may also rest on runs that weren't added for it."]}}